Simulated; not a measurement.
{"formula": "Y2Bi2O7", "space_group": "Fd-3m", "property": "band gap", "method": {"name": "HSE06, without phonons or spin–orbit coupling", "program": "dft", "known_error": "In our tests HSE06 left no gap in two magnets that are measured to have one of about 1 eV or more."}, "notes": ["The calculation keeps the crystal's symmetry, so it could miss a gap that needs orbitals or charges to order, or atoms to pair.", "The remaining notes are on the crystal's structure and ground state.", "Without a U, r²SCAN can turn an insulating oxide or halide with moments into a metal.", "r²SCAN can give a metal moments that are too large, or that the real one lacks, and can choose the wrong order."], "caution": "Some of these results are doubtful; see the notes after them.", "structure": {"origin_choice": 2, "cell": {"a": 10.821}, "sites": [["Y", "16c", 0, 0, 0], ["Bi", "16d", 0.5, 0.5, 0.5], ["O", "8a", 0.125, 0.125, 0.125], ["O", "48f", 0.3984, 0.125, 0.125]], "relaxed_in": "r²SCAN", "starting_structure": "a calculated one from the Materials Project"}, "values": {"band_gap_eV": 0.0, "sizes_of_the_largest_moments_within_atomic_spheres_μB": {"O": 0.23, "Bi": 0.12}}, "ground_state": {"method": "r²SCAN", "program": "dft", "energy_above_hull_meV_per_atom": 146, "band_gap_eV": 0.0, "band_gap_with_spin_orbit_eV": 0.0, "magnetic_order": "ferromagnetic", "kind_of_order_is_decided_in_this_method": false}, "notes_on_the_results": {"notes": ["It isn't counted as a half-metal in HSE06: the majority spin has a gap of 2.24 eV, but the Fermi level lies at or beyond its lower edge.", "HSE06's run for the gap ends with other moments than the ground state's: the net moment per formula unit goes from 0.79 to 1.77 μB.", "The remaining notes are on the crystal's structure and ground state.", "Another structure of this formula, one from the Materials Project in space group P2_1, lies 31 meV per atom below the crystal.", "The magnetic order is undecided, since the lowest states are too close to rank with confidence.", "By the formula's charges, its Bi has a partly filled s shell, so in the real crystal those ions may split into two valences, and have no moments. In our tests the lowest forms of BaBiO₃, SrBiO₃ and BiO₂ had two Bi sites and no moments."]}, "run_times": {"this_property": ["HSE06 single point with band energies (22 atoms, 4×4×4 k-mesh, bands at 2 k-points, spin-polarised): 1.9 min on 16 vCPUs (Intel Xeon)."]}}